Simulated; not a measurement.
{"formula": "CaGeWO6", "space_group": "P-31c", "property": "phonon spectrum", "method": {"name": "harmonic phonons by finite displacements in r²SCAN", "program": "The DFT code for the forces and phonopy 4.13 for the interpolation, with our own scripts for the force constants and sums", "known_error": "In our tests of r²SCAN on insulators without moments, the highest optical frequency at Γ, without any longitudinal shift, was typically 1.3% from the measured one (91 crystals) and the entropy at 298 K 1.2% (62), with nine in ten within about 6 and 4%, but one soft polar mode was 30% too low."}, "notes": ["The force constants are from frozen waves at 4 distinct wavevectors, on a superlattice that is at least 10 Å across.", "The LO–TO splitting is from Born charges and ε∞ found by perturbation theory with r²SCAN.", "The sums over the modes are given whether or not the crystal survives to each temperature, and leave out anharmonicity and thermal expansion.", "An instability between the calculated wavevectors could be missed, as could a weak one to a uniform strain.", "The Debye temperature is that of a Debye spectrum with the same mean frequency, and can lie far from the usual one, which rests on the sound waves.", "The dispersion's lines are in the reciprocal axes of the conventional cell, and run from Γ up to the wave that doubles the primitive cell. A point with * is interpolated, which is least sure for the lowest branches, and can make a real mode imaginary. At ζ = 0 the longitudinal modes have their shift for that direction.", "The values leave out spin–orbit coupling.", "The remaining notes are on the crystal's structure and ground state.", "In a wide-gap oxide of Ti, V, Nb, Ta, Mo or W, the gap in r²SCAN is typically 0 to 15% below the measured edge of absorption, by our tests."], "values": {"has_imaginary_modes": false, "highest_frequency_cm-1": 812, "optical_frequencies_at_gamma_cm-1": [66, 66, 68, 77, 115, 161, 161, 185, 185, 195, 209, 209, 233, 233, 262, 262, 264, 264, 276, 288, 289, 319, 320, 320, 323, 323, 340, 445, 445, 450, 450, 490, 490, 504, 504, 519, 543, 596, 596, 601, 601, 631, 653, 657, 662, 662, 671, 671, 737, 806, 808], "frequencies_at_zone_boundary_cm-1": {"M": [27, 62, 69, 89, 112, 130, 134, 156, 171, 174, 178, 180, 200, 205, 217, 224, 232, 233, 238, 273, 282, 286, 297, 301, 310, 314, 327, 332, 378, 399, 448, 451, 456, 467, 492, 504, 505, 524, 567, 576, 588, 598, 614, 618, 647, 649, 655, 660, 677, 700, 719, 729, 808, 808], "A": [44, 44, 44, 44, 65, 65, 97, 97, 174, 174, 174, 174, 220, 220, 220, 220, 253, 253, 264, 264, 264, 264, 300, 300, 321, 321, 321, 321, 332, 332, 448, 448, 448, 448, 497, 497, 497, 497, 547, 547, 598, 598, 598, 598, 655, 655, 667, 667, 667, 667, 739, 739, 807, 807], "L": [61, 61, 70, 70, 118, 118, 152, 152, 170, 170, 179, 179, 204, 204, 211, 211, 233, 233, 260, 260, 284, 284, 304, 304, 307, 307, 329, 329, 389, 389, 450, 450, 461, 461, 498, 498, 515, 515, 568, 568, 600, 600, 612, 612, 648, 648, 656, 656, 690, 690, 724, 724, 808, 808]}, "dispersion_cm-1": {"(ζ, 0, 0)": {"ζ = 0": [0, 0, 0, 66, 66, 68, 77, 115, 161, 165, 185, 193, 195, 209, 211, 233, 233, 262, 264, 264, 276, 288, 289, 294, 319, 320, 323, 323, 340, 369, 445, 450, 450, 457, 490, 504, 504, 519, 543, 595, 596, 601, 601, 631, 639, 653, 657, 662, 671, 671, 737, 755, 806, 808], "ζ = 1/4*": [32, 46, 62, 77, 94, 108, 109, 121, 167, 171, 174, 178, 192, 205, 216, 222, 236, 238, 260, 273, 283, 292, 301, 305, 309, 319, 326, 327, 370, 384, 450, 454, 454, 463, 480, 497, 517, 538, 552, 581, 586, 598, 599, 633, 641, 650, 656, 658, 674, 689, 723, 744, 806, 811], "ζ = 1/2": [27, 62, 69, 89, 112, 130, 134, 156, 171, 174, 178, 180, 200, 205, 217, 224, 232, 233, 238, 273, 282, 286, 297, 301, 310, 314, 327, 332, 378, 399, 448, 451, 456, 467, 492, 504, 505, 524, 567, 576, 588, 598, 614, 618, 647, 649, 655, 660, 677, 700, 719, 729, 808, 808]}, "(ζ, ζ, 0)": {"ζ = 0": [0, 0, 0, 66, 66, 68, 77, 115, 161, 165, 185, 193, 195, 209, 211, 233, 233, 262, 264, 264, 276, 288, 289, 294, 319, 320, 323, 323, 340, 369, 445, 450, 450, 457, 490, 504, 504, 519, 543, 595, 596, 601, 601, 631, 639, 653, 657, 662, 671, 671, 737, 755, 806, 808], "ζ = 1/3*": [64, 64, 113, 114, 119, 119, 134, 134, 162, 162, 197, 203, 203, 207, 207, 218, 225, 225, 250, 250, 285, 285, 307, 307, 317, 318, 324, 324, 383, 398, 452, 456, 478, 478, 485, 491, 504, 504, 563, 563, 594, 608, 608, 615, 646, 646, 652, 652, 695, 696, 724, 724, 808, 808], "ζ = 1/2": [27, 62, 69, 89, 112, 130, 134, 156, 171, 174, 178, 180, 200, 205, 217, 224, 232, 233, 238, 273, 282, 286, 297, 301, 310, 314, 327, 332, 378, 399, 448, 451, 456, 467, 492, 504, 505, 524, 567, 576, 588, 598, 614, 618, 647, 649, 655, 660, 677, 700, 719, 729, 808, 808]}, "(0, 0, ζ)": {"ζ = 0": [0, 0, 0, 66, 66, 77, 93, 115, 161, 161, 185, 185, 209, 209, 233, 233, 239, 262, 262, 264, 264, 276, 289, 307, 319, 320, 320, 323, 323, 340, 445, 445, 450, 450, 490, 490, 504, 504, 543, 550, 596, 596, 601, 601, 653, 657, 662, 662, 671, 671, 737, 741, 806, 808], "ζ = 1/4*": [23, 23, 37, 60, 60, 75, 93, 109, 165, 165, 182, 182, 212, 212, 229, 229, 243, 263, 263, 265, 265, 267, 294, 305, 320, 320, 322, 322, 324, 338, 446, 446, 450, 450, 492, 492, 502, 502, 544, 549, 596, 596, 600, 600, 653, 656, 664, 664, 670, 670, 737, 740, 806, 808], "ζ = 1/2": [44, 44, 44, 44, 65, 65, 97, 97, 174, 174, 174, 174, 220, 220, 220, 220, 253, 253, 264, 264, 264, 264, 300, 300, 321, 321, 321, 321, 332, 332, 448, 448, 448, 448, 497, 497, 497, 497, 547, 547, 598, 598, 598, 598, 655, 655, 667, 667, 667, 667, 739, 739, 807, 807]}}, "density_of_states": {"bin_width_cm-1": 50, "percent_of_modes": [2, 7, 6, 8, 11, 8, 10, 4, 1, 10, 4, 7, 6, 8, 4, 0, 4]}, "mean_frequency_cm-1": 388, "mean_frequency_by_element_cm-1": {"Ca": 195, "Ge": 267, "W": 177, "O": 475}, "debye_temperature_of_the_mean_frequency_K": 743, "widest_gap_cm-1": 50, "branch_groups": [{"branches": 30, "range_cm-1": [0, 401], "kinetic_energy_percent": {"O": 45, "Ca": 20, "W": 18, "Ge": 17}}, {"branches": 22, "range_cm-1": [445, 755], "kinetic_energy_percent": {"O": 93}}, {"branches": 2, "range_cm-1": [805, 812], "kinetic_energy_percent": {"O": 99}}], "zero_point_energy_meV_per_atom": 72.1, "vibrational_free_energy_meV_per_atom": {"50 K": 72, "100 K": 70, "200 K": 62, "298 K": 46, "600 K": -37, "1000 K": -201}, "vibrational_entropy_J_per_K_mol_atoms": {"50 K": 1.5, "100 K": 4.8, "200 K": 12.0, "298 K": 18.5, "600 K": 33.1, "1000 K": 45.2}, "isochoric_heat_capacity_J_per_K_mol_atoms": {"50 K": 2.8, "100 K": 7.2, "200 K": 14.1, "298 K": 18.3, "600 K": 22.8, "1000 K": 24.1}, "isochoric_specific_heat_at_298_K_J_per_g_K": 0.419, "mean_on_site_force_constant_N_per_m": {"Ca": 101, "Ge": 415, "W": 626, "O": 247}, "rms_displacement_along_one_axis_at_298_K_Å": {"Ca": 0.093, "Ge": 0.075, "W": 0.081, "O": 0.087}, "rms_displacement_along_one_axis_at_0_K_Å": {"Ca": 0.05, "Ge": 0.037, "W": 0.031, "O": 0.055}, "rms_displacement_by_axis_at_298_K_Å": {"Ca": {"c": 0.079, "perpendicular to c": 0.1}, "Ge": {"c": 0.087, "perpendicular to c": 0.069}, "W": {"c": 0.104, "perpendicular to c": 0.066}, "O": {"c": 0.09, "perpendicular to c": 0.085}}}, "structure": {"cell": {"a": 5.062, "c": 10.021}, "sites": [["Ca", "2b", 0, 0, 0], ["Ge", "2c", "1/3", "2/3", 0.25], ["W", "2d", "2/3", "1/3", 0.25], ["O", "12i", 0.004, 0.3786, 0.1448]], "relaxed_in": "r²SCAN", "starting_structure": "a calculated one from the Alexandria database"}, "ground_state": {"method": "r²SCAN", "program": "dft", "energy_above_hull_meV_per_atom": 92, "magnetic_order": "none"}, "notes_on_the_results": {"notes": ["The optical frequencies at Γ are without the shift of the longitudinal modes, which takes none above the highest.", "The zone's boundary is listed only where a wave doubles the cell. The softest mode there has 69% of its kinetic energy on W and 20% on Ca. Ca moves furthest."]}, "run_times": {"this_property": ["r²SCAN single point (18 atoms, 96 k-points): 18 s on 4 vCPUs (AMD EPYC).", "r²SCAN single point, 47 runs: from 9 s (18 atoms, 96 k-points) to 29 s (36 atoms, 48 k-points) on 16 vCPUs (AMD EPYC), summing to 16 min.", "r²SCAN DFPT permittivity and Born charges with their ground state (18 atoms, 48 k-points, further k-points of its own for the field's response): 14 s on 16 vCPUs (AMD EPYC).", "phonopy, phonon spectrum and thermal properties from given force constants (18 atoms): 6 s on 4 vCPUs (AMD EPYC).", "phonopy, phonon density of states from given force constants (18 atoms): 4 s on 4 vCPUs (AMD EPYC).", "phonopy, phonon dispersion from given force constants (18 atoms): 2 s on 4 vCPUs (AMD EPYC).", "Together these used 4.2 vCPU-hours."]}}